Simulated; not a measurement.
{"conductor": "RhAl (CsCl type)", "space_group": "Pm-3m (221)", "shape": "a free-standing (100) film with both faces ending in Al", "atoms_in_the_bare_cut's_repeat": "Al2Rh", "nominal_thickness_nm_at_r²SCAN's_lattice": 0.45, "series": ["The (100) films of RhAl (CsCl type) with both faces ending in Al"], "about": "The ballistic conductance counts the channels that are open along the current, with the atoms at rest. It's the most that this perfect periodic structure could pass, with ideal contacts, and isn't a resistivity: a real line conducts far less once it's longer than a mean free path, and roughness can scatter its surface's states most.", "method": "Plane-wave PAW DFT in VASP, in r²SCAN, PBEsol and RPBE, at 450 eV, with the datasets Al and Rh_pv, about 15 Å of vacuum and no dipole correction. The structure is r²SCAN's, and in PBEsol and RPBE it's scaled evenly to that method's own bulk volume, without being relaxed again. The self-consistent run, which gives the work function, has a Gaussian smearing of 0.06 eV, and k-points that span 60 Å or more. In its fixed potential we took the bands and their slopes at 1591 k-points in r²SCAN, on a mesh that is 4 times as fine near the Fermi level. Our own script then continued each level linearly across its cell of that mesh, found the chemical potential at 300 K, and averaged the number of open channels over the electrons' energies. The bulk's values are calculated likewise, along the same direction. The nominal thickness is that of a layer that holds the conductor's atoms at the bulk's mean volume for an atom. The excess energy is at 0 K, over as much of the bulk crystal as its atoms make, with the rest as Al metal. That is a lower bound, as the conductor may form a richer compound before it can stand beside that element. 1 fΩ m² is 10⁻¹⁵ Ω m², and one quantum is 77.5 µS.", "structure_found_by": "It's a flat cut through the crystal. It keeps r²SCAN's bulk lattice along its plane, in the shortest repeat. PBEsol relaxed all its atoms, both as cut and from a shaken start with no symmetry. The shaken one ended no lower, to within 4 meV, so r²SCAN then relaxed the other. Longer repeats and other packings weren't searched, so it needn't be the lowest form, and a real film might reconstruct or break up. r²SCAN's relaxation has 0.1 eV of smearing, and k-points that span 40 Å or more. With those it also tried a start with parallel moments. The cell is 0.031 eV lower with moments, so it was relaxed again with them, and the other methods start from those. Each method's final run also started from larger moments, whose state is taken, with no further relaxation, if it's over 3 meV lower. Another magnetic order may be lower still.", "tests": "Our sums gave free electrons' exact conductance within 1% in one, two and three dimensions, but they can miscount at a node or a small gap, usually upwards, unless the mesh there is very fine. Several metals' bulk conductances are within about 1% of those that a second code, our DFT code, gave by another method, and CoSi's and CuAl2's within 3%. A finer mesh moved most tested bulks' by at most about 1%. In seven films, of Cu, Ru, Mo, NiAl, MoP, CoSi and NbAs, a cutoff of 600 eV, 5 Å more vacuum, denser k-points or a finer mesh for the bands moved r²SCAN's conductance by at most 1.1%, its excess energy by 0.4% and its work function by 0.03 eV (0.7%). ", "lab_check": "The conductance hasn't been checked against measurements. The work functions missed our check, on 24 clean faces of ten elements, in films of 1.5 nm or more, against Derry, Kern and Worth's recommended values (as arXiv:1902.07811 quotes them). On average r²SCAN's were 0.28 eV (5.9%) off, PBEsol's 0.20 eV (4.2%) and RPBE's 0.41 eV (8.7%), mostly too low, where our mark was 5%. Their changes between faces were 38 to 43% off, against a mark of 35%, though about 89% had the right sign.", "doubts": ["Some of these results are doubtful; see the notes after them."], "results": {"r²SCAN": {"ballistic_conductance_along": {"[010]": {"in_quanta_of_2e2_over_h_per_nm_of_width": 5.56, "per_area_of_the_cross_section_per_fOhm_m2": 0.964, "the_bulk's_per_fOhm_m2": 0.469, "over_the_bulk's": 2.06, "quanta_with_the_chemical_potential_shifted_by_eV": {"-0.2": 5.18, "-0.1": 5.37, "+0.1": 5.66, "+0.2": 5.77}, "percent_in_the_up_spin": 71, "conductivity_over_the_bulk's_if_all_states_had_one_lifetime": 1.91}, "[011]": {"in_quanta_of_2e2_over_h_per_nm_of_width": 5.29, "per_area_of_the_cross_section_per_fOhm_m2": 0.918, "the_bulk's_per_fOhm_m2": 0.412, "over_the_bulk's": 2.23, "quanta_with_the_chemical_potential_shifted_by_eV": {"-0.2": 4.9, "-0.1": 5.09, "+0.1": 5.39, "+0.2": 5.47}, "percent_in_the_up_spin": 73, "conductivity_over_the_bulk's_if_all_states_had_one_lifetime": 1.91}}, "density_of_states_at_the_chemical_potential_per_eV_and_atom_of_the_conductor": 0.514, "the_bulk's_density_of_states": 0.217, "work_function_eV": 4.03, "excess_energy_eV_per_atom": 0.592, "excess_energy_per_nominal_surface_J_m2": 1.6, "moments_in_the_atoms'_spheres_muB": {"least": 0.08, "most": 0.44, "sum": 0.6}}, "PBEsol": {"lengths_scaled_by": 0.9982, "ballistic_conductance_along": {"[010]": {"in_quanta_of_2e2_over_h_per_nm_of_width": 7.1, "per_area_of_the_cross_section_per_fOhm_m2": 1.23, "the_bulk's_per_fOhm_m2": 0.482, "over_the_bulk's": 2.56, "quanta_with_the_chemical_potential_shifted_by_eV": {"-0.2": 5.16, "-0.1": 6.3, "+0.1": 7.32, "+0.2": 7.29}, "percent_in_the_up_spin": 53, "conductivity_over_the_bulk's_if_all_states_had_one_lifetime": 1.65}, "[011]": {"in_quanta_of_2e2_over_h_per_nm_of_width": 6.48, "per_area_of_the_cross_section_per_fOhm_m2": 1.13, "the_bulk's_per_fOhm_m2": 0.423, "over_the_bulk's": 2.67, "quanta_with_the_chemical_potential_shifted_by_eV": {"-0.2": 4.22, "-0.1": 5.38, "+0.1": 6.96, "+0.2": 7.1}, "percent_in_the_up_spin": 55, "conductivity_over_the_bulk's_if_all_states_had_one_lifetime": 1.65}}, "density_of_states_at_the_chemical_potential_per_eV_and_atom_of_the_conductor": 1.16, "the_bulk's_density_of_states": 0.233, "work_function_eV": 4.27, "excess_energy_eV_per_atom": 0.608, "excess_energy_per_nominal_surface_J_m2": 1.65, "moments_in_the_atoms'_spheres_muB": {"least": 0.01, "most": 0.15, "sum": 0.17}}, "RPBE": {"lengths_scaled_by": 1.0138, "ballistic_conductance_along": {"[010]": {"in_quanta_of_2e2_over_h_per_nm_of_width": 6.42, "per_area_of_the_cross_section_per_fOhm_m2": 1.1, "the_bulk's_per_fOhm_m2": 0.479, "over_the_bulk's": 2.29, "quanta_with_the_chemical_potential_shifted_by_eV": {"-0.2": 5.49, "-0.1": 6.1, "+0.1": 7.14, "+0.2": 7.55}, "percent_in_the_up_spin": 57, "conductivity_over_the_bulk's_if_all_states_had_one_lifetime": 1.68}, "[011]": {"in_quanta_of_2e2_over_h_per_nm_of_width": 5.87, "per_area_of_the_cross_section_per_fOhm_m2": 1.0, "the_bulk's_per_fOhm_m2": 0.42, "over_the_bulk's": 2.39, "quanta_with_the_chemical_potential_shifted_by_eV": {"-0.2": 4.81, "-0.1": 5.56, "+0.1": 6.65, "+0.2": 7.33}, "percent_in_the_up_spin": 61, "conductivity_over_the_bulk's_if_all_states_had_one_lifetime": 1.68}}, "density_of_states_at_the_chemical_potential_per_eV_and_atom_of_the_conductor": 0.888, "the_bulk's_density_of_states": 0.254, "work_function_eV": 4.11, "excess_energy_eV_per_atom": 0.533, "excess_energy_per_nominal_surface_J_m2": 1.41, "moments_in_the_atoms'_spheres_muB": {"least": 0.04, "most": 0.26, "sum": 0.34}}, "PBEsol+SOC": {"no_result": "It's magnetic in PBEsol, and we added spin–orbit coupling only where there are no moments."}}, "agreement_on_the_conductance_per_area": {"[010]": {"range_across_methods_as_percent_of_their_mean": 24, "it_is": "above the bulk's in every method"}, "[011]": {"range_across_methods_as_percent_of_their_mean": 21, "it_is": "above the bulk's in every method"}}, "inside_the_film": {"about": "In r²SCAN. The shares of the conductance along [010] weigh each state by its projections on the atoms' spheres, which favour d orbitals.", "layers": 3, "spacings_of_the_top_layers_in_the_bulk_and_here_A": [[1.489, 1.462], [1.489, 1.462]], "percent_of_the_conductance_by_layer_from_the_top": [["Al", 17.0], ["Rh", 66.0], ["Al", 17.0]]}, "structure_in_r²SCAN": {"repeat_A": [[2.9774, 0.0, 0.0], [0.0, 2.9774, 0.0]], "currents'_directions": {"[010]": [1.0, 0.0, 0.0], "[011]": [0.707, 0.707, 0.0]}, "atoms_A": [["Al", 1.489, 1.489, 7.538], ["Rh", 2.977, 2.977, 9.0], ["Al", 1.489, 1.489, 10.462]], "their_moments_muB": [0.08, 0.4, 0.08]}, "notes_on_the_results": {"doubts": ["The density hadn't fully settled in the relaxation's last step, so the structure and the moments that are listed with it are less sure.", "It has moments in r²SCAN, unlike the bulk in these runs. r²SCAN tends to overestimate a metal's moments, so they may be too large or spurious.", "The methods differ by over half on the largest moment, which is part of their spread."]}, "run_times": ["r²SCAN relaxation of a bulk crystal, in VASP, 4 runs (1 to 2 atoms): 12 to 41 s each on 16 vCPUs (AMD EPYC, Intel Xeon).", "r²SCAN bands of a bulk crystal, in VASP (2 atoms): 330 s on 16 vCPUs (AMD EPYC).", "PBEsol relaxation of a bulk crystal, in VASP, 4 runs (1 to 2 atoms): 6 to 13 s each on 16 vCPUs (AMD EPYC).", "PBEsol bands of a bulk crystal, in VASP (2 atoms): 99 s on 16 vCPUs (AMD EPYC).", "RPBE relaxation of a bulk crystal, in VASP, 4 runs (1 to 2 atoms): 6 to 17 s each on 16 vCPUs (AMD EPYC, Intel Xeon).", "RPBE bands of a bulk crystal, in VASP (2 atoms): 109 s on 16 vCPUs (AMD EPYC).", "PBEsol bands with spin–orbit coupling of a bulk crystal, in VASP (2 atoms): 433 s on 16 vCPUs (AMD EPYC).", "PBEsol relaxation of a film, in VASP, 2 runs (3 atoms): 23 to 70 s each on 16 vCPUs (AMD EPYC).", "r²SCAN relaxation of a film, in VASP, 2 runs (3 atoms): 50 to 166 s each on 16 vCPUs (AMD EPYC, Intel Xeon).", "r²SCAN single point of a film, in VASP, 2 runs (3 atoms): 77 to 224 s each on 16 vCPUs (AMD EPYC, Intel Xeon).", "r²SCAN bands of a film, in VASP (3 atoms): 1,526 s on 16 vCPUs (AMD EPYC).", "r²SCAN single point of a bulk crystal, in VASP, 2 runs (1 to 2 atoms): 20 to 76 s each on 16 vCPUs (AMD EPYC).", "PBEsol bands of a film, in VASP (3 atoms): 766 s on 16 vCPUs (Intel Xeon).", "PBEsol single point of a film, in VASP (3 atoms): 90 s on 16 vCPUs (AMD EPYC).", "PBEsol single point of a bulk crystal, in VASP, 2 runs (1 to 2 atoms): 5 to 26 s each on 16 vCPUs (AMD EPYC).", "RPBE bands of a film, in VASP (3 atoms): 593 s on 16 vCPUs (AMD EPYC).", "RPBE single point of a film, in VASP (3 atoms): 57 s on 16 vCPUs (AMD EPYC).", "RPBE single point of a bulk crystal, in VASP, 2 runs (1 to 2 atoms): 26 to 37 s each on 16 vCPUs (AMD EPYC)."]}